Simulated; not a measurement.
{"material": "amorphous Hf₅₀Ti₂₆Si₂₄ oxide", "family": "amorphous high-κ oxides", "design": {"base": "Hf", "second": "Si", "second_percent": 24, "third": "Ti", "third_percent": 26, "fourth": null, "fourth_percent": 0, "nitrogen": 0}, "nominal_atomic_percent": {"Hf": 16.67, "O": 66.67, "Si": 8.0, "Ti": 8.67}, "method": "One cell of this glass, which learned potentials quenched from the melt and DFT then relaxed. One cell's values scatter about the glass's. Springs kept the hot anions from pairing. So fast a quench leaves more disorder than a real glass has, and the composition may really crystallise or unmix. VASP then calculated the cells in r²SCAN+rVV10 at one k-point, without spin. A cell counts as relaxed if no force is over 0.15 eV/Å. A learned potential proposes how the ions follow a strain or a field, and directions in which it slides are pinned. That can leave one cell's modulus a fifth too high. The moduli are Voigt's averages, an upper bound. Neighbours are counted within 1.32 times the cation's usual distance to its three nearest anions, and their means are over the cations. The mean bond length averages each kind of bond's median. The formation energy is from the elements' crystals and molecules, whose runs had their own cutoff and k-meshes, with no correction. The electrons' responses are plain r²SCAN's. The spectrum is of independent electrons on a finer mesh, with the empty bands raised by HSE06's shift. Tauc's line is fitted where α is 30,000 to 200,000 per cm, and no gap is given where it ends well below the cells' lowest transitions. The index is at 633 nm, from ε∞ in a finite field, with that spectrum's dispersion.", "check_against_measurements": {"summary": "Against measurements on dense films and bulk glasses of oxides and oxynitrides, this method's mean error, and its root-mean-square error in a change, were: density 1% low and 5% (45 cases); Young's modulus 18% low and 21% (29 cases); index 1% high and 3% (34 cases); dielectric constant κ 3% low and 37% (76 cases); Tauc gap 13% low and 23% (31 cases, and 1 with no value). Over amorphous materials of all sorts, they were 1% high and 2% for 50 bond lengths, and 1% high and 13% for 53 coordination numbers. No formation energy or thermal conductivity was compared.", "properties": {"density": {"bar": "met", "least_change_taken_as_resolved": "12%"}, "Young's modulus": {"bar": "missed, with an error in a change of 21% (23% among films), against a bar of 11% and 64% for predicting no change", "least_change_taken_as_resolved": "26%"}, "refractive index": {"bar": "missed, with an error in a change of 4.1% among films, against a bar of 3.5% and 19% for predicting no change", "least_change_taken_as_resolved": "7%"}, "dielectric constant κ": {"bar": "missed, with an error in a change of 37% (45% among films), against a bar of 15% and 90% for predicting no change", "least_change_taken_as_resolved": "57%"}, "Tauc gap": {"bar": "missed, with an error in a change of 23%, against a bar of 9% and 39% for predicting no change", "least_change_taken_as_resolved": "26%"}, "mean bond length": {"bar": "missed, with an error in a change of 2.7% among films, against a bar of 2% and 22% for predicting no change", "least_change_taken_as_resolved": "4%"}, "mean coordination number": {"bar": "missed, with an error in a change of 13% (15% among films), against a bar of 10% and 69% for predicting no change", "least_change_taken_as_resolved": "17%"}}}, "atoms_in_the_cell": {"Hf": 17, "O": 66, "Si": 8, "Ti": 8}, "density_g_per_cm3": 6.301, "mean_coordination": 5.455, "mean_bond_length_angstrom": 1.967, "formation_energy_ev_per_atom": -3.411, "static_dielectric_constant": 14.025, "refractive_index": 2.0, "tauc_gap_ev": 4.459, "electronic_dielectric_constant": 3.869, "hse06_gap_between_levels_at_gamma_ev": 4.131, "failures": ["It gave no elastic constants. They came out unstable, which this method's noise can cause."], "structure_from_the_learned_potential": {"cubic_cell_side_angstrom": 10.733, "positions_angstrom": {"Hf": [[4.571, 6.24, 10.534], [9.319, 1.762, 0.701], [3.955, 0.923, 4.263], [6.513, 9.008, 0.72], [10.2, 4.09, 5.706], [9.983, 9.233, 0.891], [8.103, 10.707, 9.057], [3.784, 0.775, 9.617], [4.587, 6.35, 6.745], [8.28, 6.277, 0.622], [1.563, 3.68, 9.692], [6.31, 8.778, 4.594], [3.092, 9.582, 6.671], [0.635, 10.252, 4.194], [2.81, 8.795, 1.24], [3.76, 3.471, 1.492], [0.714, 4.571, 2.259]], "O": [[4.532, 5.512, 4.593], [8.185, 8.194, 1.442], [6.179, 4.151, 9.461], [2.688, 6.909, 0.205], [7.17, 10.697, 7.138], [8.592, 5.244, 9.675], [9.588, 8.614, 6.874], [8.027, 1.831, 2.404], [2.476, 2.045, 9.05], [3.065, 10.663, 0.471], [1.581, 5.507, 8.783], [1.336, 8.408, 4.707], [1.638, 5.939, 5.014], [3.737, 9.982, 8.454], [10.21, 9.497, 2.779], [9.179, 1.374, 7.754], [6.499, 9.767, 9.644], [3.461, 4.412, 10.46], [10.086, 6.099, 6.346], [10.008, 3.198, 1.862], [0.815, 1.358, 3.263], [8.515, 10.592, 0.37], [0.176, 0.574, 0.749], [0.33, 3.454, 7.59], [2.978, 5.004, 6.77], [7.147, 4.268, 4.256], [3.203, 7.281, 3.127], [7.918, 4.766, 1.821], [8.624, 3.844, 7.507], [1.209, 9.833, 7.388], [9.818, 9.654, 9.168], [1.213, 3.355, 5.144], [4.638, 0.445, 6.312], [6.359, 10.532, 1.98], [7.959, 7.689, 5.144], [2.372, 0.152, 5.266], [4.751, 5.36, 1.878], [9.999, 7.241, 0.127], [5.963, 4.799, 6.733], [4.66, 8.242, 0.743], [5.787, 1.902, 3.67], [7.445, 10.73, 4.383], [4.816, 6.537, 8.638], [9.058, 2.581, 5.028], [0.575, 7.553, 8.428], [9.935, 0.091, 5.489], [5.846, 7.417, 3.209], [5.548, 1.616, 8.542], [6.543, 6.859, 10.701], [2.143, 10.033, 2.675], [2.76, 7.528, 6.946], [10.189, 2.779, 9.808], [4.049, 2.941, 5.148], [7.786, 6.704, 7.527], [4.801, 9.952, 3.96], [0.652, 5.097, 0.328], [6.644, 2.216, 6.22], [2.586, 4.335, 3.008], [9.947, 4.731, 3.782], [0.795, 6.61, 2.61], [5.043, 2.206, 0.18], [3.441, 1.723, 2.474], [1.829, 2.885, 0.946], [7.647, 1.934, 9.982], [5.057, 8.215, 6.034], [1.131, 8.735, 0.176]], "Si": [[4.623, 6.365, 3.188], [1.675, 7.098, 3.864], [9.72, 2.828, 8.248], [10.717, 9.009, 7.967], [6.864, 0.86, 3.07], [8.844, 7.255, 6.41], [5.923, 1.019, 7.029], [6.16, 2.6, 9.798]], "Ti": [[1.727, 1.01, 1.817], [2.73, 4.237, 5.016], [1.47, 6.298, 7.082], [7.483, 5.09, 8.326], [0.962, 6.824, 10.214], [8.522, 0.981, 5.792], [8.5, 3.693, 3.111], [5.857, 3.672, 5.284]]}}, "structure_relaxed_by_dft": {"cubic_cell_side_angstrom": 10.738, "positions_angstrom": {"Hf": [[4.571, 6.244, 10.547], [9.316, 1.76, 0.706], [3.94, 0.924, 4.25], [6.52, 9.007, 0.709], [10.197, 4.095, 5.713], [9.983, 9.242, 0.883], [8.108, 10.715, 9.058], [3.794, 0.764, 9.625], [4.598, 6.36, 6.75], [8.288, 6.29, 0.618], [1.571, 3.691, 9.695], [6.321, 8.793, 4.58], [3.105, 9.587, 6.655], [0.637, 10.261, 4.198], [2.813, 8.796, 1.252], [3.766, 3.47, 1.492], [0.721, 4.559, 2.254]], "O": [[4.539, 5.506, 4.603], [8.198, 8.202, 1.437], [6.176, 4.154, 9.467], [2.699, 6.916, 0.205], [7.176, 10.713, 7.135], [8.599, 5.239, 9.684], [9.567, 8.621, 6.908], [8.023, 1.841, 2.404], [2.488, 2.047, 9.08], [3.054, 10.656, 0.466], [1.603, 5.515, 8.788], [1.342, 8.411, 4.712], [1.646, 5.939, 5.029], [3.737, 9.988, 8.444], [10.22, 9.506, 2.779], [9.185, 1.382, 7.765], [6.486, 9.786, 9.64], [3.468, 4.418, 10.473], [10.089, 6.112, 6.338], [10.012, 3.202, 1.86], [0.801, 1.355, 3.255], [8.506, 10.601, 0.362], [0.17, 0.575, 0.742], [0.342, 3.466, 7.604], [2.993, 5.002, 6.774], [7.154, 4.249, 4.252], [3.205, 7.274, 3.137], [7.917, 4.779, 1.818], [8.637, 3.849, 7.514], [1.213, 9.824, 7.371], [9.838, 9.671, 9.187], [1.206, 3.35, 5.167], [4.635, 0.449, 6.303], [6.369, 10.511, 2.001], [7.964, 7.694, 5.139], [2.367, 0.153, 5.262], [4.752, 5.355, 1.888], [9.995, 7.254, 0.099], [5.966, 4.798, 6.736], [4.663, 8.251, 0.753], [5.765, 1.905, 3.65], [7.449, 0.021, 4.391], [4.803, 6.535, 8.648], [9.067, 2.578, 5.036], [0.582, 7.557, 8.43], [9.942, 0.077, 5.507], [5.848, 7.418, 3.212], [5.544, 1.619, 8.538], [6.547, 6.872, 10.712], [2.154, 10.047, 2.688], [2.78, 7.535, 6.943], [10.198, 2.778, 9.826], [4.047, 2.932, 5.155], [7.78, 6.696, 7.523], [4.791, 9.95, 3.981], [0.659, 5.106, 0.323], [6.638, 2.226, 6.213], [2.586, 4.333, 3.02], [9.958, 4.731, 3.789], [0.797, 6.601, 2.612], [5.04, 2.198, 0.178], [3.428, 1.724, 2.464], [1.823, 2.904, 0.959], [7.646, 1.936, 9.984], [5.082, 8.216, 6.031], [1.129, 8.727, 0.197]], "Si": [[4.627, 6.362, 3.197], [1.673, 7.093, 3.871], [9.735, 2.834, 8.263], [10.724, 9.019, 7.976], [6.86, 0.867, 3.071], [8.846, 7.26, 6.411], [5.922, 1.023, 7.022], [6.157, 2.596, 9.794]], "Ti": [[1.722, 1.004, 1.807], [2.726, 4.224, 5.024], [1.489, 6.308, 7.094], [7.489, 5.089, 8.335], [0.967, 6.834, 10.222], [8.534, 0.983, 5.8], [8.513, 3.707, 3.105], [5.848, 3.682, 5.288]]}}, "run_times": ["melt and quench on the learned potential PET-MAD-S 1.6 (with VASP's single points, to correct its pressure), 6 runs (99 to 102 atoms): 3,668 to 4,319 s each on 4 vCPUs (Intel Xeon).", "r²SCAN+rVV10 relaxation in VASP, 6 runs (99 to 102 atoms): 437 to 1,146 s each on 16 vCPUs (AMD EPYC, Intel Xeon).", "r²SCAN response to a field in VASP, 4 runs (99 to 102 atoms): 1,560 to 2,310 s each on 16 vCPUs (AMD EPYC).", "r²SCAN+rVV10 force constants in VASP, 4 runs (99 to 102 atoms): 487 to 1,506 s each on 16 vCPUs (AMD EPYC, Intel Xeon).", "r²SCAN+rVV10 elastic constants in VASP, 5 runs (99 to 102 atoms): 1,072 to 4,589 s each on 16 vCPUs (AMD EPYC, Intel Xeon).", "HSE06 levels in VASP, 4 runs (99 to 102 atoms): 273 to 326 s each on 16 vCPUs (AMD EPYC, Intel Xeon).", "r²SCAN optical spectrum in VASP, 4 runs (99 to 102 atoms): 690 to 848 s each on 16 vCPUs (AMD EPYC, Intel Xeon).", "r²SCAN+rVV10 elastic constants in VASP, with no result: 812 s on 16 vCPUs (AMD EPYC)."]}